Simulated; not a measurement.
{"formula": "Cu3Ag", "space_group": "C2/m", "property": "electric field gradients and quadrupole couplings", "method": {"name": "r²SCAN", "program": "dft", "known_error": "In our tests on 74 crystals, 83 quadrupole couplings of various elements lay typically 10% from the measured ones, and within 25% four times in five, though small ones can be far off."}, "notes": ["The gradients are for atoms at rest. Vzz is the tensor's principal value of largest size. A coupling is the size of eQVzz/h, for the isotope's tabulated quadrupole moment Q (Stone, IAEA, INDC(NDS)-0833, 2021). A site's number counts its element's sites in the structure's order."], "caution": "Some of these results are doubtful; see the notes after them.", "structure": {"cell": {"a": 9.142, "b": 5.298, "c": 4.538, "beta": 109.49}, "sites": [["Cu", "4i", 0.1198, 0, 0.238], ["Cu", "8j", 0.1237, 0.2398, 0.7546], ["Ag", "4i", 0.3709, 0, 0.7337]], "relaxed_in": "r²SCAN", "starting_structure": "a calculated one from the Open Quantum Materials Database"}, "values": {"sites": {"Cu1": {"Vzz_1e21_V_per_m2": 0.44, "asymmetry": 0.88, "Vzz_axis": "at 82° to its shortest bond (to Cu)", "isotope": "63Cu", "quadrupole_coupling_size_MHz": 2.32, "highest_NQR_line_MHz": 1.3}, "Cu2": {"Vzz_1e21_V_per_m2": 0.45, "asymmetry": 0.25, "Vzz_axis": "at 46° to its shortest bond (to Cu)", "isotope": "63Cu", "quadrupole_coupling_size_MHz": 2.4, "highest_NQR_line_MHz": 1.21}, "Ag": {"Vzz_1e21_V_per_m2": 0.54, "asymmetry": 0.22}}}, "ground_state": {"method": "r²SCAN", "program": "dft", "energy_above_hull_meV_per_atom": 95, "magnetic_order": "none"}, "notes_on_the_results": {"notes": ["At Cu1, a coarser mesh of k-points changes the gradient by 11%.", "At Cu2, a coarser mesh of k-points changes the gradient by 14%.", "By Löwdin's projections, Cu1's d orbitals hold 9.82 electrons, and dxy + dx²−y² − (dxz + dyz)/2 − dz² is 0.00, with z along the axis of Vzz; Cu2's d orbitals hold 9.82 electrons, and dxy + dx²−y² − (dxz + dyz)/2 − dz² is 0.00, with z along the axis of Vzz. These counts move charge from anions to cations, so they compare only between sites with like neighbours, and to about 0.03 electron. A positive imbalance makes Vzz more positive, but uneven p orbitals, which aren't counted, often outweigh it.", "At Ag, a coarser mesh of k-points may change the gradient by up to a quarter, or by 0.04 × 10²¹ V/m² where it is small.", "Where the asymmetry is near 1, Vzz's sign and axis say little.", "The remaining notes are on the crystal's structure and ground state.", "Another structure of this formula, one from OQMD in space group P4/nmm, lies 37 meV per atom below the crystal."]}, "run_times": {"this_property": ["r²SCAN single point with electric field gradients, 2 runs (8 atoms): 23 s (3,840 k-points) and 29 s (1,728 k-points) on 16 vCPUs.", "r²SCAN single point (8 atoms, 900 k-points): 27 s on 16 vCPUs (Intel Xeon).", "Together these used 21 vCPU-minutes."]}}